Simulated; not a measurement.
{"series": "One C atom in each repeat of the asymmetric 52.2° boundary (3 -4 0)/(2 -11 10) (Σ75) of NiAl (CsCl type)", "what_changes": "its site, of which the three lowest are chosen and the rest sampled", "about": "These values are gathered from the members' own records, and the series may have further members that aren't given here. A pair of members is compared in the methods that have both. The methods disagree on it if two put it in opposite orders, each by more than any stated margin, and it's otherwise too close to tell if one is within that margin. Signs are counted likewise. A percentage is null where the mean size is within the margin. Agreement between methods doesn't show that they're right.", "quantities": [{"quantity": "the added specific resistance at 300 K, in fΩ m²", "methods_and_checks": ["Plane-wave DFT, of one flat boundary in a small repeat, which r²SCAN relaxed from learned potentials' proposals. Clean, it has about 0.72 fΩ m² in r²SCAN. A resistance is from the Landauer transmission, and leaves out the perfect crystals' ballistic one. We found no usable measurement of what a known amount of an impurity adds to a boundary's resistance. On elemental metals' clean boundaries this method missed its lab check, as in earlier studies, since real polycrystals resisted up to several times as much. These energies haven't been compared with measurements."], "members": [{"member": "number 1 of a learned potential's 108 sites", "note": "Atoms in the middle between the two boundaries lie up to 0.2 Å from the crystal's sites, so the junction is strained where it meets the perfect crystals, and a longer cell may give other values. In r²SCAN, PBEsol and LAK: a crystal's potential in the slab strays from its bulk's by over 0.15 eV somewhere, so the slab may be too short.", "r²SCAN": 0.052, "PBEsol": 0.051, "LAK": 0.053}, {"member": "number 2 of a learned potential's 108 sites", "note": "Atoms in the middle between the two boundaries lie up to 0.2 Å from the crystal's sites, so the junction is strained where it meets the perfect crystals, and a longer cell may give other values. In r²SCAN, PBEsol and LAK: a crystal's potential in the slab strays from its bulk's by over 0.15 eV somewhere, so the slab may be too short.", "r²SCAN": 0.072, "PBEsol": 0.072, "LAK": 0.069}, {"member": "number 3 of a learned potential's 108 sites", "note": "Atoms in the middle between the two boundaries lie up to 0.2 Å from the crystal's sites, so the junction is strained where it meets the perfect crystals, and a longer cell may give other values. In r²SCAN, PBEsol and LAK: a crystal's potential in the slab strays from its bulk's by over 0.15 eV somewhere, so the slab may be too short.", "r²SCAN": 0.021, "PBEsol": 0.02, "LAK": 0.019}, {"member": "number 14 of a learned potential's 108 sites", "note": "Atoms in the middle between the two boundaries lie up to 0.2 Å from the crystal's sites, so the junction is strained where it meets the perfect crystals, and a longer cell may give other values. In r²SCAN, PBEsol and LAK: a crystal's potential in the slab strays from its bulk's by over 0.15 eV somewhere, so the slab may be too short.", "r²SCAN": 0.043, "PBEsol": 0.043, "LAK": 0.04}, {"member": "number 35 of a learned potential's 108 sites", "note": "Atoms in the middle between the two boundaries lie up to 0.2 Å from the crystal's sites, so the junction is strained where it meets the perfect crystals, and a longer cell may give other values. In r²SCAN, PBEsol and LAK: a crystal's potential in the slab strays from its bulk's by over 0.15 eV somewhere, so the slab may be too short.", "r²SCAN": 0.092, "PBEsol": 0.091, "LAK": 0.092}, {"member": "number 56 of a learned potential's 108 sites", "note": "In r²SCAN, PBEsol and LAK: a crystal's potential in the slab strays from its bulk's by over 0.15 eV somewhere, so the slab may be too short.", "r²SCAN": 0.138, "PBEsol": 0.133, "LAK": 0.142}, {"member": "number 77 of a learned potential's 108 sites", "note": "Atoms in the middle between the two boundaries lie up to 0.2 Å from the crystal's sites, so the junction is strained where it meets the perfect crystals, and a longer cell may give other values. In r²SCAN, PBEsol and LAK: a crystal's potential in the slab strays from its bulk's by over 0.15 eV somewhere, so the slab may be too short.", "r²SCAN": 0.141, "PBEsol": 0.135, "LAK": 0.147}, {"member": "number 98 of a learned potential's 108 sites", "note": "Atoms in the middle between the two boundaries lie up to 0.2 Å from the crystal's sites, so the junction is strained where it meets the perfect crystals, and a longer cell may give other values. In r²SCAN, PBEsol and LAK: a crystal's potential in the slab strays from its bulk's by over 0.15 eV somewhere, so the slab may be too short.", "r²SCAN": 0.127, "PBEsol": 0.121, "LAK": 0.131}], "agreement": {"margin": 0.01, "all methods": {"on_each_member's_sign": {"agree": 8, "disagree": 0}, "on_each_pair's_order": {"agree": 26, "disagree": 0, "too_close_to_tell": 2}}, "PBEsol against r²SCAN": {"on_each_member's_sign": {"agree": 8, "disagree": 0}, "on_each_pair's_order": {"agree": 26, "disagree": 0, "too_close_to_tell": 2}, "mean_difference": -0.0025, "mean_absolute_difference_as_percent_of_the_mean_size": 2.9, "mean_absolute_difference_in_changes_between_members_as_percent_of_their_mean_size": 5.4}, "LAK against r²SCAN": {"on_each_member's_sign": {"agree": 8, "disagree": 0}, "on_each_pair's_order": {"agree": 26, "disagree": 0, "too_close_to_tell": 2}, "mean_difference": 0.000875, "mean_absolute_difference_as_percent_of_the_mean_size": 3.4, "mean_absolute_difference_in_changes_between_members_as_percent_of_their_mean_size": 7.5}}}, {"quantity": "the segregation energy from the bulk, in eV for each guest, which favours the boundary if negative", "methods_and_checks": ["Plane-wave DFT, of one flat boundary in a small repeat, which r²SCAN relaxed from learned potentials' proposals. Clean, it has about 0.72 fΩ m² in r²SCAN. A resistance is from the Landauer transmission, and leaves out the perfect crystals' ballistic one. We found no usable measurement of what a known amount of an impurity adds to a boundary's resistance. On elemental metals' clean boundaries this method missed its lab check, as in earlier studies, since real polycrystals resisted up to several times as much. These energies haven't been compared with measurements."], "members": [{"member": "number 1 of a learned potential's 108 sites", "note": "Atoms in the middle between the two boundaries lie up to 0.2 Å from the crystal's sites, so the junction is strained where it meets the perfect crystals, and a longer cell may give other values. In r²SCAN, PBEsol and LAK: a crystal's potential in the slab strays from its bulk's by over 0.15 eV somewhere, so the slab may be too short.", "r²SCAN": -2.02, "PBEsol": -1.97, "RPBE": -1.7}, {"member": "number 2 of a learned potential's 108 sites", "note": "Atoms in the middle between the two boundaries lie up to 0.2 Å from the crystal's sites, so the junction is strained where it meets the perfect crystals, and a longer cell may give other values. In r²SCAN, PBEsol and LAK: a crystal's potential in the slab strays from its bulk's by over 0.15 eV somewhere, so the slab may be too short.", "r²SCAN": -1.82, "PBEsol": -1.79, "RPBE": -1.5}, {"member": "number 3 of a learned potential's 108 sites", "note": "Atoms in the middle between the two boundaries lie up to 0.2 Å from the crystal's sites, so the junction is strained where it meets the perfect crystals, and a longer cell may give other values. In r²SCAN, PBEsol and LAK: a crystal's potential in the slab strays from its bulk's by over 0.15 eV somewhere, so the slab may be too short.", "r²SCAN": -1.94, "PBEsol": -1.86, "RPBE": -1.59}, {"member": "number 14 of a learned potential's 108 sites", "note": "Atoms in the middle between the two boundaries lie up to 0.2 Å from the crystal's sites, so the junction is strained where it meets the perfect crystals, and a longer cell may give other values. In r²SCAN, PBEsol and LAK: a crystal's potential in the slab strays from its bulk's by over 0.15 eV somewhere, so the slab may be too short.", "r²SCAN": -1.62, "PBEsol": -1.54, "RPBE": -1.34}, {"member": "number 35 of a learned potential's 108 sites", "note": "Atoms in the middle between the two boundaries lie up to 0.2 Å from the crystal's sites, so the junction is strained where it meets the perfect crystals, and a longer cell may give other values. In r²SCAN, PBEsol and LAK: a crystal's potential in the slab strays from its bulk's by over 0.15 eV somewhere, so the slab may be too short.", "r²SCAN": -1.22, "PBEsol": -1.2, "RPBE": -1.03}, {"member": "number 56 of a learned potential's 108 sites", "note": "In r²SCAN, PBEsol and LAK: a crystal's potential in the slab strays from its bulk's by over 0.15 eV somewhere, so the slab may be too short.", "r²SCAN": -0.85, "PBEsol": -0.82, "RPBE": -0.71}, {"member": "number 77 of a learned potential's 108 sites", "note": "Atoms in the middle between the two boundaries lie up to 0.2 Å from the crystal's sites, so the junction is strained where it meets the perfect crystals, and a longer cell may give other values. In r²SCAN, PBEsol and LAK: a crystal's potential in the slab strays from its bulk's by over 0.15 eV somewhere, so the slab may be too short.", "r²SCAN": -0.39, "PBEsol": -0.36, "RPBE": -0.34}, {"member": "number 98 of a learned potential's 108 sites", "note": "Atoms in the middle between the two boundaries lie up to 0.2 Å from the crystal's sites, so the junction is strained where it meets the perfect crystals, and a longer cell may give other values. In r²SCAN, PBEsol and LAK: a crystal's potential in the slab strays from its bulk's by over 0.15 eV somewhere, so the slab may be too short.", "r²SCAN": -0.01, "PBEsol": -0.02, "RPBE": 0.0}], "agreement": {"margin": 0.1, "all methods": {"on_each_member's_sign": {"agree": 7, "disagree": 0, "too_close_to_tell": 1}, "on_each_pair's_order": {"agree": 26, "disagree": 0, "too_close_to_tell": 2}}, "PBEsol against r²SCAN": {"on_each_member's_sign": {"agree": 7, "disagree": 0, "too_close_to_tell": 1}, "on_each_pair's_order": {"agree": 26, "disagree": 0, "too_close_to_tell": 2}, "mean_difference": 0.0388, "mean_absolute_difference_as_percent_of_the_mean_size": 3.3, "mean_absolute_difference_in_changes_between_members_as_percent_of_their_mean_size": 3.9}, "RPBE against r²SCAN": {"on_each_member's_sign": {"agree": 7, "disagree": 0, "too_close_to_tell": 1}, "on_each_pair's_order": {"agree": 26, "disagree": 0, "too_close_to_tell": 2}, "mean_difference": 0.207, "mean_absolute_difference_as_percent_of_the_mean_size": 16.8, "mean_absolute_difference_in_changes_between_members_as_percent_of_their_mean_size": 17.3}}}]}